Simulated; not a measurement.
{"series": "N atoms in place of O in amorphous InGaZnO₄", "what_changes": "its density, by the room that its melt was given", "about": "These values are gathered from the members' own records, and the series may have further members that aren't given here. A pair of members is compared in the methods that have both. The methods disagree on it if two put it in opposite orders, each by more than any stated margin, and it's otherwise too close to tell if one is within that margin. Signs are counted likewise. A percentage is null where the mean size is within the margin. Agreement between methods doesn't show that they're right.", "quantities": [{"quantity": "the mean over sites of the level (+1/−1) from the conduction edge, in eV", "methods_and_checks": ["Plane-wave PAW DFT in our DFT code, in periodic amorphous cells of about 72 metal atoms that a learned potential quenched and r²SCAN relaxed. r²SCAN found the structures, and the hybrids are single points there. DD-PBE0 has 1/ε∞ of exact exchange, and HISS is a double range-separated hybrid. Each site is an O that was chosen at random, apart from its cell's others. \"HSE06, relaxed\" is no single point, but has each structure converged again in HSE06. At each charge DFT relaxed starting structures about the site. Where a first round of those gave a form of the wanted sort, with an even number of electrons, a learned potential proposed more. The lowest form of that sort was taken, which needn't be the lowest in the cell. Where hops were searched, it then settled, step by step, into any lower minimum that it reaches with its charge kept, either over less than 0.2 eV or, if that minimum is no hop away, by a way no higher than its lowest hop. The film wasn't annealed about it. At −1 it's the ion N³⁻ at the chosen O's site, or within 2.5 Å of it. At 0 that N has one hole, and at +1 it's bonded to a neighbouring O, wherever the two then lie. A lone N with two holes, or one that is bonded to several O, wasn't searched. A single hole counts as trapped if two atoms have at least 0.45 of its spin in r²SCAN, by Hirshfeld's moments. r²SCAN tends to spread a hole, and to distort the film too little about it. It may find none where a hybrid would, and the hybrids' single points may bind one too weakly. That, or a missed form, would make the correlation energy U too low. A formation energy has the Fermi level at the same method's conduction edge, counts N from ½N₂ and O from ½O₂ at rest, and has Kumagai and Oba's correction for a charge's images. A level (q/q′) is the Fermi level at which those charges' lowest forms tie. Unless they say otherwise, levels are counted from the same method's conduction edge in the perfect cell, with its atoms at rest, so a positive one is in the band. The valence edge is that cell's highest filled level, and a level under it means that the holes would rather be in the band. Two charges' forms may lie at different places, and what is calculated from both then includes the energy of that move. A site that has no such form, as one that traps nothing, has no value. Two sites that lead to one form count once. The methods share their sites, so they can agree on a difference that is only the sites' scatter. At 30 sites of ten such defects in three compositions, r²SCAN's search was repeated with up to twice the starts and other random shakes. Of their 55 forms, 51 kept their energy within 0.05 eV. The other four differed by 0.3 to 0.5 eV (20 to 35% of r²SCAN's mean gap), two each way, so a search can miss a lower form. In cells four times as large, relaxed again in r²SCAN at the lower cutoff and with no new search, 55 formation energies moved by 0.13 eV, and 39 levels by 0.12 (root mean squares; both about 9% of that gap). Those of charged added O, of two holes and of two trapped electrons moved by up to 0.5. At the same structures, 16 r²SCAN levels differed in VASP by 0.04 eV, and 47 formation energies by 0.08 (root mean squares; 3 and 6% of that gap). From each method's conduction edge, 27 two-electron levels of added O, and of N, F or Cl in an O's place, lay on average 0.60 eV higher in r²SCAN than in the RPA with G₀W₀'s edge, and 0.42 higher in HSE06 (20 and 14% of G₀W₀'s gap). DD-PBE0's and HISS's differed from the RPA's by 2 and 4% of it (root mean squares). No energy or level of this defect in an amorphous film was compared with a measurement, so those and their trends with composition are unchecked. In crystals, the enthalpies of making Zn₃N₂, GaN and InN from their metals' oxides and N₂, with O₂ given off, were compared with measured ones, at 298 K and with r²SCAN's harmonic modes. HSE06's were 8% too low (0.39 eV for each N; a root mean square), which misses our bar of 0.2 eV, DD-PBE0's 8%, r²SCAN's 6% and HISS's 3%. HSE06's changes between metals were off by 22% of the measured changes, within our bar of 50%. In crystalline ZnO, the (0/−1) level's depth under the conduction edge was compared with a measured optical threshold. HSE06's was 45% too shallow (0.95 eV), which misses our bar of 0.3 eV, r²SCAN's 72%, DD-PBE0's 30% and HISS's 27%, though a threshold can overstate a level's depth. There HSE06 puts most of the neutral form's hole on N, as is observed. The level's change between oxides is unchecked. HSE06's gap of amorphous InGaZnO₄ is 21% under measured ones, and DD-PBE0's and HISS's are 8 to 9% over."], "members": [{"member": "5.84 g/cm³, cooled at 10 K/ps", "note": "Over 31 of 32 sites, with a standard error of about 0.04.", "r²SCAN": -0.74, "HSE06": -0.93, "DD-PBE0": -1.34, "HISS": -1.34, "HSE06, relaxed": -0.96}, {"member": "5.53 g/cm³, cooled at 10 K/ps", "note": "Over 14 of 16 sites, with a standard error of about 0.07.", "r²SCAN": -0.69, "HSE06": -0.87, "DD-PBE0": -1.34, "HISS": -1.25, "HSE06, relaxed": -0.9}, {"member": "5.24 g/cm³, cooled at 10 K/ps", "note": "Over 16 of 16 sites, with a standard error of about 0.06.", "r²SCAN": -0.86, "HSE06": -1.07, "DD-PBE0": -1.6, "HISS": -1.47, "HSE06, relaxed": -1.1}, {"member": "4.75 g/cm³, cooled at 10 K/ps", "note": "Over 16 of 16 sites, with a standard error of about 0.05.", "r²SCAN": -0.77, "HSE06": -0.95, "DD-PBE0": -1.58, "HISS": -1.29, "HSE06, relaxed": -0.98}], "agreement": {"margin": 0.1, "all methods": {"on_each_member's_sign": {"agree": 4, "disagree": 0}, "on_each_pair's_order": {"agree": 2, "disagree": 0, "too_close_to_tell": 4}}, "HSE06 against r²SCAN": {"on_each_member's_sign": {"agree": 4, "disagree": 0}, "on_each_pair's_order": {"agree": 2, "disagree": 0, "too_close_to_tell": 4}, "mean_difference": -0.19, "mean_absolute_difference_as_percent_of_the_mean_size": 24.8, "mean_absolute_difference_in_changes_between_members_as_percent_of_their_mean_size": null}, "DD-PBE0 against r²SCAN": {"on_each_member's_sign": {"agree": 4, "disagree": 0}, "on_each_pair's_order": {"agree": 2, "disagree": 0, "too_close_to_tell": 4}, "mean_difference": -0.7, "mean_absolute_difference_as_percent_of_the_mean_size": 91.5, "mean_absolute_difference_in_changes_between_members_as_percent_of_their_mean_size": null}, "HISS against r²SCAN": {"on_each_member's_sign": {"agree": 4, "disagree": 0}, "on_each_pair's_order": {"agree": 2, "disagree": 0, "too_close_to_tell": 4}, "mean_difference": -0.573, "mean_absolute_difference_as_percent_of_the_mean_size": 74.8, "mean_absolute_difference_in_changes_between_members_as_percent_of_their_mean_size": null}, "HSE06, relaxed against r²SCAN": {"on_each_member's_sign": {"agree": 4, "disagree": 0}, "on_each_pair's_order": {"agree": 2, "disagree": 0, "too_close_to_tell": 4}, "mean_difference": -0.22, "mean_absolute_difference_as_percent_of_the_mean_size": 28.8, "mean_absolute_difference_in_changes_between_members_as_percent_of_their_mean_size": null}}}, {"quantity": "the mean over sites of the level (+1/0) from the conduction edge, in eV", "methods_and_checks": ["Plane-wave PAW DFT in our DFT code, in periodic amorphous cells of about 72 metal atoms that a learned potential quenched and r²SCAN relaxed. r²SCAN found the structures, and the hybrids are single points there. DD-PBE0 has 1/ε∞ of exact exchange, and HISS is a double range-separated hybrid. Each site is an O that was chosen at random, apart from its cell's others. \"HSE06, relaxed\" is no single point, but has each structure converged again in HSE06. At each charge DFT relaxed starting structures about the site. Where a first round of those gave a form of the wanted sort, with an even number of electrons, a learned potential proposed more. The lowest form of that sort was taken, which needn't be the lowest in the cell. Where hops were searched, it then settled, step by step, into any lower minimum that it reaches with its charge kept, either over less than 0.2 eV or, if that minimum is no hop away, by a way no higher than its lowest hop. The film wasn't annealed about it. At −1 it's the ion N³⁻ at the chosen O's site, or within 2.5 Å of it. At 0 that N has one hole, and at +1 it's bonded to a neighbouring O, wherever the two then lie. A lone N with two holes, or one that is bonded to several O, wasn't searched. A single hole counts as trapped if two atoms have at least 0.45 of its spin in r²SCAN, by Hirshfeld's moments. r²SCAN tends to spread a hole, and to distort the film too little about it. It may find none where a hybrid would, and the hybrids' single points may bind one too weakly. That, or a missed form, would make the correlation energy U too low. A formation energy has the Fermi level at the same method's conduction edge, counts N from ½N₂ and O from ½O₂ at rest, and has Kumagai and Oba's correction for a charge's images. A level (q/q′) is the Fermi level at which those charges' lowest forms tie. Unless they say otherwise, levels are counted from the same method's conduction edge in the perfect cell, with its atoms at rest, so a positive one is in the band. The valence edge is that cell's highest filled level, and a level under it means that the holes would rather be in the band. Two charges' forms may lie at different places, and what is calculated from both then includes the energy of that move. A site that has no such form, as one that traps nothing, has no value. Two sites that lead to one form count once. The methods share their sites, so they can agree on a difference that is only the sites' scatter. At 30 sites of ten such defects in three compositions, r²SCAN's search was repeated with up to twice the starts and other random shakes. Of their 55 forms, 51 kept their energy within 0.05 eV. The other four differed by 0.3 to 0.5 eV (20 to 35% of r²SCAN's mean gap), two each way, so a search can miss a lower form. In cells four times as large, relaxed again in r²SCAN at the lower cutoff and with no new search, 55 formation energies moved by 0.13 eV, and 39 levels by 0.12 (root mean squares; both about 9% of that gap). Those of charged added O, of two holes and of two trapped electrons moved by up to 0.5. At the same structures, 16 r²SCAN levels differed in VASP by 0.04 eV, and 47 formation energies by 0.08 (root mean squares; 3 and 6% of that gap). From each method's conduction edge, 27 two-electron levels of added O, and of N, F or Cl in an O's place, lay on average 0.60 eV higher in r²SCAN than in the RPA with G₀W₀'s edge, and 0.42 higher in HSE06 (20 and 14% of G₀W₀'s gap). DD-PBE0's and HISS's differed from the RPA's by 2 and 4% of it (root mean squares). No energy or level of this defect in an amorphous film was compared with a measurement, so those and their trends with composition are unchecked. In crystals, the enthalpies of making Zn₃N₂, GaN and InN from their metals' oxides and N₂, with O₂ given off, were compared with measured ones, at 298 K and with r²SCAN's harmonic modes. HSE06's were 8% too low (0.39 eV for each N; a root mean square), which misses our bar of 0.2 eV, DD-PBE0's 8%, r²SCAN's 6% and HISS's 3%. HSE06's changes between metals were off by 22% of the measured changes, within our bar of 50%. In crystalline ZnO, the (0/−1) level's depth under the conduction edge was compared with a measured optical threshold. HSE06's was 45% too shallow (0.95 eV), which misses our bar of 0.3 eV, r²SCAN's 72%, DD-PBE0's 30% and HISS's 27%, though a threshold can overstate a level's depth. There HSE06 puts most of the neutral form's hole on N, as is observed. The level's change between oxides is unchecked. HSE06's gap of amorphous InGaZnO₄ is 21% under measured ones, and DD-PBE0's and HISS's are 8 to 9% over."], "members": [{"member": "5.84 g/cm³, cooled at 10 K/ps", "note": "Over 31 of 32 sites, with a standard error of about 0.07.", "r²SCAN": -0.95, "HSE06": -1.0, "DD-PBE0": -1.43, "HISS": -1.54, "HSE06, relaxed": -1.03}, {"member": "5.53 g/cm³, cooled at 10 K/ps", "note": "Over 14 of 16 sites, with a standard error of about 0.16.", "r²SCAN": -0.81, "HSE06": -0.84, "DD-PBE0": -1.35, "HISS": -1.37, "HSE06, relaxed": -0.87}, {"member": "5.24 g/cm³, cooled at 10 K/ps", "note": "Over 16 of 16 sites, with a standard error of about 0.10.", "r²SCAN": -1.22, "HSE06": -1.31, "DD-PBE0": -1.9, "HISS": -1.89, "HSE06, relaxed": -1.35}, {"member": "4.75 g/cm³, cooled at 10 K/ps", "note": "Over 16 of 16 sites, with a standard error of about 0.12.", "r²SCAN": -1.08, "HSE06": -1.17, "DD-PBE0": -1.88, "HISS": -1.68, "HSE06, relaxed": -1.19}], "agreement": {"margin": 0.22, "all methods": {"on_each_member's_sign": {"agree": 4, "disagree": 0}, "on_each_pair's_order": {"agree": 3, "disagree": 0, "too_close_to_tell": 3}}, "HSE06 against r²SCAN": {"on_each_member's_sign": {"agree": 4, "disagree": 0}, "on_each_pair's_order": {"agree": 3, "disagree": 0, "too_close_to_tell": 3}, "mean_difference": -0.065, "mean_absolute_difference_as_percent_of_the_mean_size": 6.4, "mean_absolute_difference_in_changes_between_members_as_percent_of_their_mean_size": 16.2}, "DD-PBE0 against r²SCAN": {"on_each_member's_sign": {"agree": 4, "disagree": 0}, "on_each_pair's_order": {"agree": 3, "disagree": 0, "too_close_to_tell": 3}, "mean_difference": -0.625, "mean_absolute_difference_as_percent_of_the_mean_size": 61.6, "mean_absolute_difference_in_changes_between_members_as_percent_of_their_mean_size": 80.9}, "HISS against r²SCAN": {"on_each_member's_sign": {"agree": 4, "disagree": 0}, "on_each_pair's_order": {"agree": 3, "disagree": 0, "too_close_to_tell": 3}, "mean_difference": -0.605, "mean_absolute_difference_as_percent_of_the_mean_size": 59.6, "mean_absolute_difference_in_changes_between_members_as_percent_of_their_mean_size": 25.0}, "HSE06, relaxed against r²SCAN": {"on_each_member's_sign": {"agree": 4, "disagree": 0}, "on_each_pair's_order": {"agree": 3, "disagree": 0, "too_close_to_tell": 3}, "mean_difference": -0.095, "mean_absolute_difference_as_percent_of_the_mean_size": 9.4, "mean_absolute_difference_in_changes_between_members_as_percent_of_their_mean_size": 17.6}}}, {"quantity": "the mean over sites of the level (0/−1) from the conduction edge, in eV", "methods_and_checks": ["Plane-wave PAW DFT in our DFT code, in periodic amorphous cells of about 72 metal atoms that a learned potential quenched and r²SCAN relaxed. r²SCAN found the structures, and the hybrids are single points there. DD-PBE0 has 1/ε∞ of exact exchange, and HISS is a double range-separated hybrid. Each site is an O that was chosen at random, apart from its cell's others. \"HSE06, relaxed\" is no single point, but has each structure converged again in HSE06. At each charge DFT relaxed starting structures about the site. Where a first round of those gave a form of the wanted sort, with an even number of electrons, a learned potential proposed more. The lowest form of that sort was taken, which needn't be the lowest in the cell. Where hops were searched, it then settled, step by step, into any lower minimum that it reaches with its charge kept, either over less than 0.2 eV or, if that minimum is no hop away, by a way no higher than its lowest hop. The film wasn't annealed about it. At −1 it's the ion N³⁻ at the chosen O's site, or within 2.5 Å of it. At 0 that N has one hole, and at +1 it's bonded to a neighbouring O, wherever the two then lie. A lone N with two holes, or one that is bonded to several O, wasn't searched. A single hole counts as trapped if two atoms have at least 0.45 of its spin in r²SCAN, by Hirshfeld's moments. r²SCAN tends to spread a hole, and to distort the film too little about it. It may find none where a hybrid would, and the hybrids' single points may bind one too weakly. That, or a missed form, would make the correlation energy U too low. A formation energy has the Fermi level at the same method's conduction edge, counts N from ½N₂ and O from ½O₂ at rest, and has Kumagai and Oba's correction for a charge's images. A level (q/q′) is the Fermi level at which those charges' lowest forms tie. Unless they say otherwise, levels are counted from the same method's conduction edge in the perfect cell, with its atoms at rest, so a positive one is in the band. The valence edge is that cell's highest filled level, and a level under it means that the holes would rather be in the band. Two charges' forms may lie at different places, and what is calculated from both then includes the energy of that move. A site that has no such form, as one that traps nothing, has no value. Two sites that lead to one form count once. The methods share their sites, so they can agree on a difference that is only the sites' scatter. At 30 sites of ten such defects in three compositions, r²SCAN's search was repeated with up to twice the starts and other random shakes. Of their 55 forms, 51 kept their energy within 0.05 eV. The other four differed by 0.3 to 0.5 eV (20 to 35% of r²SCAN's mean gap), two each way, so a search can miss a lower form. In cells four times as large, relaxed again in r²SCAN at the lower cutoff and with no new search, 55 formation energies moved by 0.13 eV, and 39 levels by 0.12 (root mean squares; both about 9% of that gap). Those of charged added O, of two holes and of two trapped electrons moved by up to 0.5. At the same structures, 16 r²SCAN levels differed in VASP by 0.04 eV, and 47 formation energies by 0.08 (root mean squares; 3 and 6% of that gap). From each method's conduction edge, 27 two-electron levels of added O, and of N, F or Cl in an O's place, lay on average 0.60 eV higher in r²SCAN than in the RPA with G₀W₀'s edge, and 0.42 higher in HSE06 (20 and 14% of G₀W₀'s gap). DD-PBE0's and HISS's differed from the RPA's by 2 and 4% of it (root mean squares). No energy or level of this defect in an amorphous film was compared with a measurement, so those and their trends with composition are unchecked. In crystals, the enthalpies of making Zn₃N₂, GaN and InN from their metals' oxides and N₂, with O₂ given off, were compared with measured ones, at 298 K and with r²SCAN's harmonic modes. HSE06's were 8% too low (0.39 eV for each N; a root mean square), which misses our bar of 0.2 eV, DD-PBE0's 8%, r²SCAN's 6% and HISS's 3%. HSE06's changes between metals were off by 22% of the measured changes, within our bar of 50%. In crystalline ZnO, the (0/−1) level's depth under the conduction edge was compared with a measured optical threshold. HSE06's was 45% too shallow (0.95 eV), which misses our bar of 0.3 eV, r²SCAN's 72%, DD-PBE0's 30% and HISS's 27%, though a threshold can overstate a level's depth. There HSE06 puts most of the neutral form's hole on N, as is observed. The level's change between oxides is unchecked. HSE06's gap of amorphous InGaZnO₄ is 21% under measured ones, and DD-PBE0's and HISS's are 8 to 9% over."], "members": [{"member": "5.84 g/cm³, cooled at 10 K/ps", "note": "Over 32 of 32 sites, with a standard error of about 0.06.", "r²SCAN": -0.51, "HSE06": -0.84, "DD-PBE0": -1.23, "HISS": -1.12, "HSE06, relaxed": -0.87}, {"member": "5.53 g/cm³, cooled at 10 K/ps", "note": "Over 15 of 16 sites, with a standard error of about 0.07.", "r²SCAN": -0.58, "HSE06": -0.9, "DD-PBE0": -1.34, "HISS": -1.14, "HSE06, relaxed": -0.94}, {"member": "5.24 g/cm³, cooled at 10 K/ps", "note": "Over 16 of 16 sites, with a standard error of about 0.09.", "r²SCAN": -0.5, "HSE06": -0.83, "DD-PBE0": -1.3, "HISS": -1.04, "HSE06, relaxed": -0.86}, {"member": "4.75 g/cm³, cooled at 10 K/ps", "note": "Over 16 of 16 sites, with a standard error of about 0.07.", "r²SCAN": -0.45, "HSE06": -0.73, "DD-PBE0": -1.28, "HISS": -0.9, "HSE06, relaxed": -0.77}], "agreement": {"margin": 0.13, "all methods": {"on_each_member's_sign": {"agree": 4, "disagree": 0}, "on_each_pair's_order": {"agree": 0, "disagree": 0, "too_close_to_tell": 6}}, "HSE06 against r²SCAN": {"on_each_member's_sign": {"agree": 4, "disagree": 0}, "on_each_pair's_order": {"agree": 0, "disagree": 0, "too_close_to_tell": 6}, "mean_difference": -0.315, "mean_absolute_difference_as_percent_of_the_mean_size": 61.8, "mean_absolute_difference_in_changes_between_members_as_percent_of_their_mean_size": null}, "DD-PBE0 against r²SCAN": {"on_each_member's_sign": {"agree": 4, "disagree": 0}, "on_each_pair's_order": {"agree": 0, "disagree": 0, "too_close_to_tell": 6}, "mean_difference": -0.778, "mean_absolute_difference_as_percent_of_the_mean_size": 152.5, "mean_absolute_difference_in_changes_between_members_as_percent_of_their_mean_size": null}, "HISS against r²SCAN": {"on_each_member's_sign": {"agree": 4, "disagree": 0}, "on_each_pair's_order": {"agree": 0, "disagree": 0, "too_close_to_tell": 6}, "mean_difference": -0.54, "mean_absolute_difference_as_percent_of_the_mean_size": 105.9, "mean_absolute_difference_in_changes_between_members_as_percent_of_their_mean_size": null}, "HSE06, relaxed against r²SCAN": {"on_each_member's_sign": {"agree": 4, "disagree": 0}, "on_each_pair's_order": {"agree": 0, "disagree": 0, "too_close_to_tell": 6}, "mean_difference": -0.35, "mean_absolute_difference_as_percent_of_the_mean_size": 68.6, "mean_absolute_difference_in_changes_between_members_as_percent_of_their_mean_size": null}}}, {"quantity": "the mean over sites of the level (+1/−1) over the valence edge, in eV", "methods_and_checks": ["Plane-wave PAW DFT in our DFT code, in periodic amorphous cells of about 72 metal atoms that a learned potential quenched and r²SCAN relaxed. r²SCAN found the structures, and the hybrids are single points there. DD-PBE0 has 1/ε∞ of exact exchange, and HISS is a double range-separated hybrid. Each site is an O that was chosen at random, apart from its cell's others. \"HSE06, relaxed\" is no single point, but has each structure converged again in HSE06. At each charge DFT relaxed starting structures about the site. Where a first round of those gave a form of the wanted sort, with an even number of electrons, a learned potential proposed more. The lowest form of that sort was taken, which needn't be the lowest in the cell. Where hops were searched, it then settled, step by step, into any lower minimum that it reaches with its charge kept, either over less than 0.2 eV or, if that minimum is no hop away, by a way no higher than its lowest hop. The film wasn't annealed about it. At −1 it's the ion N³⁻ at the chosen O's site, or within 2.5 Å of it. At 0 that N has one hole, and at +1 it's bonded to a neighbouring O, wherever the two then lie. A lone N with two holes, or one that is bonded to several O, wasn't searched. A single hole counts as trapped if two atoms have at least 0.45 of its spin in r²SCAN, by Hirshfeld's moments. r²SCAN tends to spread a hole, and to distort the film too little about it. It may find none where a hybrid would, and the hybrids' single points may bind one too weakly. That, or a missed form, would make the correlation energy U too low. A formation energy has the Fermi level at the same method's conduction edge, counts N from ½N₂ and O from ½O₂ at rest, and has Kumagai and Oba's correction for a charge's images. A level (q/q′) is the Fermi level at which those charges' lowest forms tie. Unless they say otherwise, levels are counted from the same method's conduction edge in the perfect cell, with its atoms at rest, so a positive one is in the band. The valence edge is that cell's highest filled level, and a level under it means that the holes would rather be in the band. Two charges' forms may lie at different places, and what is calculated from both then includes the energy of that move. A site that has no such form, as one that traps nothing, has no value. Two sites that lead to one form count once. The methods share their sites, so they can agree on a difference that is only the sites' scatter. At 30 sites of ten such defects in three compositions, r²SCAN's search was repeated with up to twice the starts and other random shakes. Of their 55 forms, 51 kept their energy within 0.05 eV. The other four differed by 0.3 to 0.5 eV (20 to 35% of r²SCAN's mean gap), two each way, so a search can miss a lower form. In cells four times as large, relaxed again in r²SCAN at the lower cutoff and with no new search, 55 formation energies moved by 0.13 eV, and 39 levels by 0.12 (root mean squares; both about 9% of that gap). Those of charged added O, of two holes and of two trapped electrons moved by up to 0.5. At the same structures, 16 r²SCAN levels differed in VASP by 0.04 eV, and 47 formation energies by 0.08 (root mean squares; 3 and 6% of that gap). From each method's conduction edge, 27 two-electron levels of added O, and of N, F or Cl in an O's place, lay on average 0.60 eV higher in r²SCAN than in the RPA with G₀W₀'s edge, and 0.42 higher in HSE06 (20 and 14% of G₀W₀'s gap). DD-PBE0's and HISS's differed from the RPA's by 2 and 4% of it (root mean squares). No energy or level of this defect in an amorphous film was compared with a measurement, so those and their trends with composition are unchecked. In crystals, the enthalpies of making Zn₃N₂, GaN and InN from their metals' oxides and N₂, with O₂ given off, were compared with measured ones, at 298 K and with r²SCAN's harmonic modes. HSE06's were 8% too low (0.39 eV for each N; a root mean square), which misses our bar of 0.2 eV, DD-PBE0's 8%, r²SCAN's 6% and HISS's 3%. HSE06's changes between metals were off by 22% of the measured changes, within our bar of 50%. In crystalline ZnO, the (0/−1) level's depth under the conduction edge was compared with a measured optical threshold. HSE06's was 45% too shallow (0.95 eV), which misses our bar of 0.3 eV, r²SCAN's 72%, DD-PBE0's 30% and HISS's 27%, though a threshold can overstate a level's depth. There HSE06 puts most of the neutral form's hole on N, as is observed. The level's change between oxides is unchecked. HSE06's gap of amorphous InGaZnO₄ is 21% under measured ones, and DD-PBE0's and HISS's are 8 to 9% over."], "members": [{"member": "5.84 g/cm³, cooled at 10 K/ps", "note": "Over 31 of 32 sites, with a standard error of about 0.04.", "r²SCAN": 0.63, "HSE06": 1.56, "DD-PBE0": 2.09, "HISS": 2.05, "HSE06, relaxed": 1.58}, {"member": "5.53 g/cm³, cooled at 10 K/ps", "note": "Over 14 of 16 sites, with a standard error of about 0.08.", "r²SCAN": 0.66, "HSE06": 1.63, "DD-PBE0": 2.27, "HISS": 2.15, "HSE06, relaxed": 1.67}, {"member": "5.24 g/cm³, cooled at 10 K/ps", "note": "Over 16 of 16 sites, with a standard error of about 0.06.", "r²SCAN": 0.53, "HSE06": 1.46, "DD-PBE0": 2.18, "HISS": 1.94, "HSE06, relaxed": 1.48}, {"member": "4.75 g/cm³, cooled at 10 K/ps", "note": "Over 16 of 16 sites, with a standard error of about 0.07.", "r²SCAN": 0.71, "HSE06": 1.65, "DD-PBE0": 2.57, "HISS": 2.17, "HSE06, relaxed": 1.67}], "agreement": {"margin": 0.12, "all methods": {"on_each_member's_sign": {"agree": 4, "disagree": 0}, "on_each_pair's_order": {"agree": 1, "disagree": 0, "too_close_to_tell": 5}}, "HSE06 against r²SCAN": {"on_each_member's_sign": {"agree": 4, "disagree": 0}, "on_each_pair's_order": {"agree": 2, "disagree": 0, "too_close_to_tell": 4}, "mean_difference": 0.942, "mean_absolute_difference_as_percent_of_the_mean_size": 149.0, "mean_absolute_difference_in_changes_between_members_as_percent_of_their_mean_size": null}, "DD-PBE0 against r²SCAN": {"on_each_member's_sign": {"agree": 4, "disagree": 0}, "on_each_pair's_order": {"agree": 1, "disagree": 0, "too_close_to_tell": 5}, "mean_difference": 1.65, "mean_absolute_difference_as_percent_of_the_mean_size": 260.1, "mean_absolute_difference_in_changes_between_members_as_percent_of_their_mean_size": null}, "HISS against r²SCAN": {"on_each_member's_sign": {"agree": 4, "disagree": 0}, "on_each_pair's_order": {"agree": 2, "disagree": 0, "too_close_to_tell": 4}, "mean_difference": 1.44, "mean_absolute_difference_as_percent_of_the_mean_size": 228.5, "mean_absolute_difference_in_changes_between_members_as_percent_of_their_mean_size": null}, "HSE06, relaxed against r²SCAN": {"on_each_member's_sign": {"agree": 4, "disagree": 0}, "on_each_pair's_order": {"agree": 2, "disagree": 0, "too_close_to_tell": 4}, "mean_difference": 0.967, "mean_absolute_difference_as_percent_of_the_mean_size": 153.0, "mean_absolute_difference_in_changes_between_members_as_percent_of_their_mean_size": null}}}, {"quantity": "the mean over sites of the level (+1/0) over the valence edge, in eV", "methods_and_checks": ["Plane-wave PAW DFT in our DFT code, in periodic amorphous cells of about 72 metal atoms that a learned potential quenched and r²SCAN relaxed. r²SCAN found the structures, and the hybrids are single points there. DD-PBE0 has 1/ε∞ of exact exchange, and HISS is a double range-separated hybrid. Each site is an O that was chosen at random, apart from its cell's others. \"HSE06, relaxed\" is no single point, but has each structure converged again in HSE06. At each charge DFT relaxed starting structures about the site. Where a first round of those gave a form of the wanted sort, with an even number of electrons, a learned potential proposed more. The lowest form of that sort was taken, which needn't be the lowest in the cell. Where hops were searched, it then settled, step by step, into any lower minimum that it reaches with its charge kept, either over less than 0.2 eV or, if that minimum is no hop away, by a way no higher than its lowest hop. The film wasn't annealed about it. At −1 it's the ion N³⁻ at the chosen O's site, or within 2.5 Å of it. At 0 that N has one hole, and at +1 it's bonded to a neighbouring O, wherever the two then lie. A lone N with two holes, or one that is bonded to several O, wasn't searched. A single hole counts as trapped if two atoms have at least 0.45 of its spin in r²SCAN, by Hirshfeld's moments. r²SCAN tends to spread a hole, and to distort the film too little about it. It may find none where a hybrid would, and the hybrids' single points may bind one too weakly. That, or a missed form, would make the correlation energy U too low. A formation energy has the Fermi level at the same method's conduction edge, counts N from ½N₂ and O from ½O₂ at rest, and has Kumagai and Oba's correction for a charge's images. A level (q/q′) is the Fermi level at which those charges' lowest forms tie. Unless they say otherwise, levels are counted from the same method's conduction edge in the perfect cell, with its atoms at rest, so a positive one is in the band. The valence edge is that cell's highest filled level, and a level under it means that the holes would rather be in the band. Two charges' forms may lie at different places, and what is calculated from both then includes the energy of that move. A site that has no such form, as one that traps nothing, has no value. Two sites that lead to one form count once. The methods share their sites, so they can agree on a difference that is only the sites' scatter. At 30 sites of ten such defects in three compositions, r²SCAN's search was repeated with up to twice the starts and other random shakes. Of their 55 forms, 51 kept their energy within 0.05 eV. The other four differed by 0.3 to 0.5 eV (20 to 35% of r²SCAN's mean gap), two each way, so a search can miss a lower form. In cells four times as large, relaxed again in r²SCAN at the lower cutoff and with no new search, 55 formation energies moved by 0.13 eV, and 39 levels by 0.12 (root mean squares; both about 9% of that gap). Those of charged added O, of two holes and of two trapped electrons moved by up to 0.5. At the same structures, 16 r²SCAN levels differed in VASP by 0.04 eV, and 47 formation energies by 0.08 (root mean squares; 3 and 6% of that gap). From each method's conduction edge, 27 two-electron levels of added O, and of N, F or Cl in an O's place, lay on average 0.60 eV higher in r²SCAN than in the RPA with G₀W₀'s edge, and 0.42 higher in HSE06 (20 and 14% of G₀W₀'s gap). DD-PBE0's and HISS's differed from the RPA's by 2 and 4% of it (root mean squares). No energy or level of this defect in an amorphous film was compared with a measurement, so those and their trends with composition are unchecked. In crystals, the enthalpies of making Zn₃N₂, GaN and InN from their metals' oxides and N₂, with O₂ given off, were compared with measured ones, at 298 K and with r²SCAN's harmonic modes. HSE06's were 8% too low (0.39 eV for each N; a root mean square), which misses our bar of 0.2 eV, DD-PBE0's 8%, r²SCAN's 6% and HISS's 3%. HSE06's changes between metals were off by 22% of the measured changes, within our bar of 50%. In crystalline ZnO, the (0/−1) level's depth under the conduction edge was compared with a measured optical threshold. HSE06's was 45% too shallow (0.95 eV), which misses our bar of 0.3 eV, r²SCAN's 72%, DD-PBE0's 30% and HISS's 27%, though a threshold can overstate a level's depth. There HSE06 puts most of the neutral form's hole on N, as is observed. The level's change between oxides is unchecked. HSE06's gap of amorphous InGaZnO₄ is 21% under measured ones, and DD-PBE0's and HISS's are 8 to 9% over."], "members": [{"member": "5.84 g/cm³, cooled at 10 K/ps", "note": "Over 31 of 32 sites, with a standard error of about 0.08.", "r²SCAN": 0.42, "HSE06": 1.49, "DD-PBE0": 2.0, "HISS": 1.85, "HSE06, relaxed": 1.51}, {"member": "5.53 g/cm³, cooled at 10 K/ps", "note": "Over 14 of 16 sites, with a standard error of about 0.16.", "r²SCAN": 0.54, "HSE06": 1.66, "DD-PBE0": 2.26, "HISS": 2.02, "HSE06, relaxed": 1.7}, {"member": "5.24 g/cm³, cooled at 10 K/ps", "note": "Over 16 of 16 sites, with a standard error of about 0.10.", "r²SCAN": 0.17, "HSE06": 1.22, "DD-PBE0": 1.88, "HISS": 1.51, "HSE06, relaxed": 1.24}, {"member": "4.75 g/cm³, cooled at 10 K/ps", "note": "Over 16 of 16 sites, with a standard error of about 0.12.", "r²SCAN": 0.4, "HSE06": 1.44, "DD-PBE0": 2.27, "HISS": 1.79, "HSE06, relaxed": 1.46}], "agreement": {"margin": 0.23, "all methods": {"on_each_member's_sign": {"agree": 3, "disagree": 0, "too_close_to_tell": 1}, "on_each_pair's_order": {"agree": 1, "disagree": 0, "too_close_to_tell": 5}}, "HSE06 against r²SCAN": {"on_each_member's_sign": {"agree": 3, "disagree": 0, "too_close_to_tell": 1}, "on_each_pair's_order": {"agree": 2, "disagree": 0, "too_close_to_tell": 4}, "mean_difference": 1.07, "mean_absolute_difference_as_percent_of_the_mean_size": 279.7, "mean_absolute_difference_in_changes_between_members_as_percent_of_their_mean_size": null}, "DD-PBE0 against r²SCAN": {"on_each_member's_sign": {"agree": 3, "disagree": 0, "too_close_to_tell": 1}, "on_each_pair's_order": {"agree": 1, "disagree": 0, "too_close_to_tell": 5}, "mean_difference": 1.72, "mean_absolute_difference_as_percent_of_the_mean_size": 449.7, "mean_absolute_difference_in_changes_between_members_as_percent_of_their_mean_size": null}, "HISS against r²SCAN": {"on_each_member's_sign": {"agree": 3, "disagree": 0, "too_close_to_tell": 1}, "on_each_pair's_order": {"agree": 2, "disagree": 0, "too_close_to_tell": 4}, "mean_difference": 1.41, "mean_absolute_difference_as_percent_of_the_mean_size": 368.6, "mean_absolute_difference_in_changes_between_members_as_percent_of_their_mean_size": null}, "HSE06, relaxed against r²SCAN": {"on_each_member's_sign": {"agree": 3, "disagree": 0, "too_close_to_tell": 1}, "on_each_pair's_order": {"agree": 2, "disagree": 0, "too_close_to_tell": 4}, "mean_difference": 1.09, "mean_absolute_difference_as_percent_of_the_mean_size": 286.3, "mean_absolute_difference_in_changes_between_members_as_percent_of_their_mean_size": null}}}, {"quantity": "the mean over sites of the level (0/−1) over the valence edge, in eV", "methods_and_checks": ["Plane-wave PAW DFT in our DFT code, in periodic amorphous cells of about 72 metal atoms that a learned potential quenched and r²SCAN relaxed. r²SCAN found the structures, and the hybrids are single points there. DD-PBE0 has 1/ε∞ of exact exchange, and HISS is a double range-separated hybrid. Each site is an O that was chosen at random, apart from its cell's others. \"HSE06, relaxed\" is no single point, but has each structure converged again in HSE06. At each charge DFT relaxed starting structures about the site. Where a first round of those gave a form of the wanted sort, with an even number of electrons, a learned potential proposed more. The lowest form of that sort was taken, which needn't be the lowest in the cell. Where hops were searched, it then settled, step by step, into any lower minimum that it reaches with its charge kept, either over less than 0.2 eV or, if that minimum is no hop away, by a way no higher than its lowest hop. The film wasn't annealed about it. At −1 it's the ion N³⁻ at the chosen O's site, or within 2.5 Å of it. At 0 that N has one hole, and at +1 it's bonded to a neighbouring O, wherever the two then lie. A lone N with two holes, or one that is bonded to several O, wasn't searched. A single hole counts as trapped if two atoms have at least 0.45 of its spin in r²SCAN, by Hirshfeld's moments. r²SCAN tends to spread a hole, and to distort the film too little about it. It may find none where a hybrid would, and the hybrids' single points may bind one too weakly. That, or a missed form, would make the correlation energy U too low. A formation energy has the Fermi level at the same method's conduction edge, counts N from ½N₂ and O from ½O₂ at rest, and has Kumagai and Oba's correction for a charge's images. A level (q/q′) is the Fermi level at which those charges' lowest forms tie. Unless they say otherwise, levels are counted from the same method's conduction edge in the perfect cell, with its atoms at rest, so a positive one is in the band. The valence edge is that cell's highest filled level, and a level under it means that the holes would rather be in the band. Two charges' forms may lie at different places, and what is calculated from both then includes the energy of that move. A site that has no such form, as one that traps nothing, has no value. Two sites that lead to one form count once. The methods share their sites, so they can agree on a difference that is only the sites' scatter. At 30 sites of ten such defects in three compositions, r²SCAN's search was repeated with up to twice the starts and other random shakes. Of their 55 forms, 51 kept their energy within 0.05 eV. The other four differed by 0.3 to 0.5 eV (20 to 35% of r²SCAN's mean gap), two each way, so a search can miss a lower form. In cells four times as large, relaxed again in r²SCAN at the lower cutoff and with no new search, 55 formation energies moved by 0.13 eV, and 39 levels by 0.12 (root mean squares; both about 9% of that gap). Those of charged added O, of two holes and of two trapped electrons moved by up to 0.5. At the same structures, 16 r²SCAN levels differed in VASP by 0.04 eV, and 47 formation energies by 0.08 (root mean squares; 3 and 6% of that gap). From each method's conduction edge, 27 two-electron levels of added O, and of N, F or Cl in an O's place, lay on average 0.60 eV higher in r²SCAN than in the RPA with G₀W₀'s edge, and 0.42 higher in HSE06 (20 and 14% of G₀W₀'s gap). DD-PBE0's and HISS's differed from the RPA's by 2 and 4% of it (root mean squares). No energy or level of this defect in an amorphous film was compared with a measurement, so those and their trends with composition are unchecked. In crystals, the enthalpies of making Zn₃N₂, GaN and InN from their metals' oxides and N₂, with O₂ given off, were compared with measured ones, at 298 K and with r²SCAN's harmonic modes. HSE06's were 8% too low (0.39 eV for each N; a root mean square), which misses our bar of 0.2 eV, DD-PBE0's 8%, r²SCAN's 6% and HISS's 3%. HSE06's changes between metals were off by 22% of the measured changes, within our bar of 50%. In crystalline ZnO, the (0/−1) level's depth under the conduction edge was compared with a measured optical threshold. HSE06's was 45% too shallow (0.95 eV), which misses our bar of 0.3 eV, r²SCAN's 72%, DD-PBE0's 30% and HISS's 27%, though a threshold can overstate a level's depth. There HSE06 puts most of the neutral form's hole on N, as is observed. The level's change between oxides is unchecked. HSE06's gap of amorphous InGaZnO₄ is 21% under measured ones, and DD-PBE0's and HISS's are 8 to 9% over."], "members": [{"member": "5.84 g/cm³, cooled at 10 K/ps", "note": "Over 32 of 32 sites, with a standard error of about 0.06.", "r²SCAN": 0.86, "HSE06": 1.65, "DD-PBE0": 2.21, "HISS": 2.28, "HSE06, relaxed": 1.67}, {"member": "5.53 g/cm³, cooled at 10 K/ps", "note": "Over 15 of 16 sites, with a standard error of about 0.08.", "r²SCAN": 0.77, "HSE06": 1.6, "DD-PBE0": 2.28, "HISS": 2.26, "HSE06, relaxed": 1.64}, {"member": "5.24 g/cm³, cooled at 10 K/ps", "note": "Over 16 of 16 sites, with a standard error of about 0.09.", "r²SCAN": 0.89, "HSE06": 1.7, "DD-PBE0": 2.48, "HISS": 2.36, "HSE06, relaxed": 1.72}, {"member": "4.75 g/cm³, cooled at 10 K/ps", "note": "Over 16 of 16 sites, with a standard error of about 0.09.", "r²SCAN": 1.03, "HSE06": 1.87, "DD-PBE0": 2.87, "HISS": 2.56, "HSE06, relaxed": 1.89}], "agreement": {"margin": 0.13, "all methods": {"on_each_member's_sign": {"agree": 4, "disagree": 0}, "on_each_pair's_order": {"agree": 3, "disagree": 0, "too_close_to_tell": 3}}, "HSE06 against r²SCAN": {"on_each_member's_sign": {"agree": 4, "disagree": 0}, "on_each_pair's_order": {"agree": 3, "disagree": 0, "too_close_to_tell": 3}, "mean_difference": 0.818, "mean_absolute_difference_as_percent_of_the_mean_size": 92.1, "mean_absolute_difference_in_changes_between_members_as_percent_of_their_mean_size": 21.0}, "DD-PBE0 against r²SCAN": {"on_each_member's_sign": {"agree": 4, "disagree": 0}, "on_each_pair's_order": {"agree": 3, "disagree": 0, "too_close_to_tell": 3}, "mean_difference": 1.57, "mean_absolute_difference_as_percent_of_the_mean_size": 177.2, "mean_absolute_difference_in_changes_between_members_as_percent_of_their_mean_size": 191.4}, "HISS against r²SCAN": {"on_each_member's_sign": {"agree": 4, "disagree": 0}, "on_each_pair's_order": {"agree": 3, "disagree": 0, "too_close_to_tell": 3}, "mean_difference": 1.48, "mean_absolute_difference_as_percent_of_the_mean_size": 166.5, "mean_absolute_difference_in_changes_between_members_as_percent_of_their_mean_size": 43.2}, "HSE06, relaxed against r²SCAN": {"on_each_member's_sign": {"agree": 4, "disagree": 0}, "on_each_pair's_order": {"agree": 3, "disagree": 0, "too_close_to_tell": 3}, "mean_difference": 0.842, "mean_absolute_difference_as_percent_of_the_mean_size": 94.9, "mean_absolute_difference_in_changes_between_members_as_percent_of_their_mean_size": 25.9}}}, {"quantity": "the mean over sites of the correlation energy U, which is the second electron's level less the first's, in eV", "methods_and_checks": ["Plane-wave PAW DFT in our DFT code, in periodic amorphous cells of about 72 metal atoms that a learned potential quenched and r²SCAN relaxed. r²SCAN found the structures, and the hybrids are single points there. DD-PBE0 has 1/ε∞ of exact exchange, and HISS is a double range-separated hybrid. Each site is an O that was chosen at random, apart from its cell's others. \"HSE06, relaxed\" is no single point, but has each structure converged again in HSE06. At each charge DFT relaxed starting structures about the site. Where a first round of those gave a form of the wanted sort, with an even number of electrons, a learned potential proposed more. The lowest form of that sort was taken, which needn't be the lowest in the cell. Where hops were searched, it then settled, step by step, into any lower minimum that it reaches with its charge kept, either over less than 0.2 eV or, if that minimum is no hop away, by a way no higher than its lowest hop. The film wasn't annealed about it. At −1 it's the ion N³⁻ at the chosen O's site, or within 2.5 Å of it. At 0 that N has one hole, and at +1 it's bonded to a neighbouring O, wherever the two then lie. A lone N with two holes, or one that is bonded to several O, wasn't searched. A single hole counts as trapped if two atoms have at least 0.45 of its spin in r²SCAN, by Hirshfeld's moments. r²SCAN tends to spread a hole, and to distort the film too little about it. It may find none where a hybrid would, and the hybrids' single points may bind one too weakly. That, or a missed form, would make the correlation energy U too low. A formation energy has the Fermi level at the same method's conduction edge, counts N from ½N₂ and O from ½O₂ at rest, and has Kumagai and Oba's correction for a charge's images. A level (q/q′) is the Fermi level at which those charges' lowest forms tie. Unless they say otherwise, levels are counted from the same method's conduction edge in the perfect cell, with its atoms at rest, so a positive one is in the band. The valence edge is that cell's highest filled level, and a level under it means that the holes would rather be in the band. Two charges' forms may lie at different places, and what is calculated from both then includes the energy of that move. A site that has no such form, as one that traps nothing, has no value. Two sites that lead to one form count once. The methods share their sites, so they can agree on a difference that is only the sites' scatter. At 30 sites of ten such defects in three compositions, r²SCAN's search was repeated with up to twice the starts and other random shakes. Of their 55 forms, 51 kept their energy within 0.05 eV. The other four differed by 0.3 to 0.5 eV (20 to 35% of r²SCAN's mean gap), two each way, so a search can miss a lower form. In cells four times as large, relaxed again in r²SCAN at the lower cutoff and with no new search, 55 formation energies moved by 0.13 eV, and 39 levels by 0.12 (root mean squares; both about 9% of that gap). Those of charged added O, of two holes and of two trapped electrons moved by up to 0.5. At the same structures, 16 r²SCAN levels differed in VASP by 0.04 eV, and 47 formation energies by 0.08 (root mean squares; 3 and 6% of that gap). From each method's conduction edge, 27 two-electron levels of added O, and of N, F or Cl in an O's place, lay on average 0.60 eV higher in r²SCAN than in the RPA with G₀W₀'s edge, and 0.42 higher in HSE06 (20 and 14% of G₀W₀'s gap). DD-PBE0's and HISS's differed from the RPA's by 2 and 4% of it (root mean squares). No energy or level of this defect in an amorphous film was compared with a measurement, so those and their trends with composition are unchecked. In crystals, the enthalpies of making Zn₃N₂, GaN and InN from their metals' oxides and N₂, with O₂ given off, were compared with measured ones, at 298 K and with r²SCAN's harmonic modes. HSE06's were 8% too low (0.39 eV for each N; a root mean square), which misses our bar of 0.2 eV, DD-PBE0's 8%, r²SCAN's 6% and HISS's 3%. HSE06's changes between metals were off by 22% of the measured changes, within our bar of 50%. In crystalline ZnO, the (0/−1) level's depth under the conduction edge was compared with a measured optical threshold. HSE06's was 45% too shallow (0.95 eV), which misses our bar of 0.3 eV, r²SCAN's 72%, DD-PBE0's 30% and HISS's 27%, though a threshold can overstate a level's depth. There HSE06 puts most of the neutral form's hole on N, as is observed. The level's change between oxides is unchecked. HSE06's gap of amorphous InGaZnO₄ is 21% under measured ones, and DD-PBE0's and HISS's are 8 to 9% over."], "members": [{"member": "5.84 g/cm³, cooled at 10 K/ps", "note": "Over 31 of 32 sites, with a standard error of about 0.10.", "r²SCAN": 0.42, "HSE06": 0.14, "DD-PBE0": 0.19, "HISS": 0.41, "HSE06, relaxed": 0.14}, {"member": "5.53 g/cm³, cooled at 10 K/ps", "note": "Over 14 of 16 sites, with a standard error of about 0.20.", "r²SCAN": 0.23, "HSE06": -0.05, "DD-PBE0": 0.02, "HISS": 0.25, "HSE06, relaxed": -0.06}, {"member": "5.24 g/cm³, cooled at 10 K/ps", "note": "Over 16 of 16 sites, with a standard error of about 0.14.", "r²SCAN": 0.72, "HSE06": 0.48, "DD-PBE0": 0.6, "HISS": 0.85, "HSE06, relaxed": 0.49}, {"member": "4.75 g/cm³, cooled at 10 K/ps", "note": "Over 16 of 16 sites, with a standard error of about 0.16.", "r²SCAN": 0.63, "HSE06": 0.43, "DD-PBE0": 0.6, "HISS": 0.78, "HSE06, relaxed": 0.43}], "agreement": {"margin": 0.28, "all methods": {"on_each_member's_sign": {"agree": 2, "disagree": 0, "too_close_to_tell": 2}, "on_each_pair's_order": {"agree": 3, "disagree": 0, "too_close_to_tell": 3}}, "HSE06 against r²SCAN": {"on_each_member's_sign": {"agree": 2, "disagree": 0, "too_close_to_tell": 2}, "on_each_pair's_order": {"agree": 3, "disagree": 0, "too_close_to_tell": 3}, "mean_difference": -0.25, "mean_absolute_difference_as_percent_of_the_mean_size": 50.0, "mean_absolute_difference_in_changes_between_members_as_percent_of_their_mean_size": null}, "DD-PBE0 against r²SCAN": {"on_each_member's_sign": {"agree": 2, "disagree": 0, "too_close_to_tell": 2}, "on_each_pair's_order": {"agree": 3, "disagree": 0, "too_close_to_tell": 3}, "mean_difference": -0.148, "mean_absolute_difference_as_percent_of_the_mean_size": 29.5, "mean_absolute_difference_in_changes_between_members_as_percent_of_their_mean_size": null}, "HISS against r²SCAN": {"on_each_member's_sign": {"agree": 3, "disagree": 0, "too_close_to_tell": 1}, "on_each_pair's_order": {"agree": 3, "disagree": 0, "too_close_to_tell": 3}, "mean_difference": 0.0725, "mean_absolute_difference_as_percent_of_the_mean_size": 15.5, "mean_absolute_difference_in_changes_between_members_as_percent_of_their_mean_size": null}, "HSE06, relaxed against r²SCAN": {"on_each_member's_sign": {"agree": 2, "disagree": 0, "too_close_to_tell": 2}, "on_each_pair's_order": {"agree": 3, "disagree": 0, "too_close_to_tell": 3}, "mean_difference": -0.25, "mean_absolute_difference_as_percent_of_the_mean_size": 50.0, "mean_absolute_difference_in_changes_between_members_as_percent_of_their_mean_size": null}}}, {"quantity": "the mean over sites of the formation energy at charge +1, in eV", "methods_and_checks": ["Plane-wave PAW DFT in our DFT code, in periodic amorphous cells of about 72 metal atoms that a learned potential quenched and r²SCAN relaxed. r²SCAN found the structures, and the hybrids are single points there. DD-PBE0 has 1/ε∞ of exact exchange, and HISS is a double range-separated hybrid. Each site is an O that was chosen at random, apart from its cell's others. \"HSE06, relaxed\" is no single point, but has each structure converged again in HSE06. At each charge DFT relaxed starting structures about the site. Where a first round of those gave a form of the wanted sort, with an even number of electrons, a learned potential proposed more. The lowest form of that sort was taken, which needn't be the lowest in the cell. Where hops were searched, it then settled, step by step, into any lower minimum that it reaches with its charge kept, either over less than 0.2 eV or, if that minimum is no hop away, by a way no higher than its lowest hop. The film wasn't annealed about it. At −1 it's the ion N³⁻ at the chosen O's site, or within 2.5 Å of it. At 0 that N has one hole, and at +1 it's bonded to a neighbouring O, wherever the two then lie. A lone N with two holes, or one that is bonded to several O, wasn't searched. A single hole counts as trapped if two atoms have at least 0.45 of its spin in r²SCAN, by Hirshfeld's moments. r²SCAN tends to spread a hole, and to distort the film too little about it. It may find none where a hybrid would, and the hybrids' single points may bind one too weakly. That, or a missed form, would make the correlation energy U too low. A formation energy has the Fermi level at the same method's conduction edge, counts N from ½N₂ and O from ½O₂ at rest, and has Kumagai and Oba's correction for a charge's images. A level (q/q′) is the Fermi level at which those charges' lowest forms tie. Unless they say otherwise, levels are counted from the same method's conduction edge in the perfect cell, with its atoms at rest, so a positive one is in the band. The valence edge is that cell's highest filled level, and a level under it means that the holes would rather be in the band. Two charges' forms may lie at different places, and what is calculated from both then includes the energy of that move. A site that has no such form, as one that traps nothing, has no value. Two sites that lead to one form count once. The methods share their sites, so they can agree on a difference that is only the sites' scatter. At 30 sites of ten such defects in three compositions, r²SCAN's search was repeated with up to twice the starts and other random shakes. Of their 55 forms, 51 kept their energy within 0.05 eV. The other four differed by 0.3 to 0.5 eV (20 to 35% of r²SCAN's mean gap), two each way, so a search can miss a lower form. In cells four times as large, relaxed again in r²SCAN at the lower cutoff and with no new search, 55 formation energies moved by 0.13 eV, and 39 levels by 0.12 (root mean squares; both about 9% of that gap). Those of charged added O, of two holes and of two trapped electrons moved by up to 0.5. At the same structures, 16 r²SCAN levels differed in VASP by 0.04 eV, and 47 formation energies by 0.08 (root mean squares; 3 and 6% of that gap). From each method's conduction edge, 27 two-electron levels of added O, and of N, F or Cl in an O's place, lay on average 0.60 eV higher in r²SCAN than in the RPA with G₀W₀'s edge, and 0.42 higher in HSE06 (20 and 14% of G₀W₀'s gap). DD-PBE0's and HISS's differed from the RPA's by 2 and 4% of it (root mean squares). No energy or level of this defect in an amorphous film was compared with a measurement, so those and their trends with composition are unchecked. In crystals, the enthalpies of making Zn₃N₂, GaN and InN from their metals' oxides and N₂, with O₂ given off, were compared with measured ones, at 298 K and with r²SCAN's harmonic modes. HSE06's were 8% too low (0.39 eV for each N; a root mean square), which misses our bar of 0.2 eV, DD-PBE0's 8%, r²SCAN's 6% and HISS's 3%. HSE06's changes between metals were off by 22% of the measured changes, within our bar of 50%. In crystalline ZnO, the (0/−1) level's depth under the conduction edge was compared with a measured optical threshold. HSE06's was 45% too shallow (0.95 eV), which misses our bar of 0.3 eV, r²SCAN's 72%, DD-PBE0's 30% and HISS's 27%, though a threshold can overstate a level's depth. There HSE06 puts most of the neutral form's hole on N, as is observed. The level's change between oxides is unchecked. HSE06's gap of amorphous InGaZnO₄ is 21% under measured ones, and DD-PBE0's and HISS's are 8 to 9% over."], "members": [{"member": "5.84 g/cm³, cooled at 10 K/ps", "note": "Over 31 of 32 sites, with a standard error of about 0.08.", "r²SCAN": 5.58, "HSE06": 5.72, "DD-PBE0": 6.16, "HISS": 6.35, "HSE06, relaxed": 5.74}, {"member": "5.53 g/cm³, cooled at 10 K/ps", "note": "Over 15 of 16 sites, with a standard error of about 0.13.", "r²SCAN": 5.34, "HSE06": 5.49, "DD-PBE0": 6.01, "HISS": 6.12, "HSE06, relaxed": 5.51}, {"member": "5.24 g/cm³, cooled at 10 K/ps", "note": "Over 16 of 16 sites, with a standard error of about 0.10.", "r²SCAN": 5.71, "HSE06": 5.9, "DD-PBE0": 6.51, "HISS": 6.57, "HSE06, relaxed": 5.94}, {"member": "4.75 g/cm³, cooled at 10 K/ps", "note": "Over 16 of 16 sites, with a standard error of about 0.12.", "r²SCAN": 5.62, "HSE06": 5.79, "DD-PBE0": 6.51, "HISS": 6.39, "HSE06, relaxed": 5.8}], "agreement": {"margin": 0.19, "all methods": {"on_each_member's_sign": {"agree": 4, "disagree": 0}, "on_each_pair's_order": {"agree": 2, "disagree": 0, "too_close_to_tell": 4}}, "HSE06 against r²SCAN": {"on_each_member's_sign": {"agree": 4, "disagree": 0}, "on_each_pair's_order": {"agree": 3, "disagree": 0, "too_close_to_tell": 3}, "mean_difference": 0.163, "mean_absolute_difference_as_percent_of_the_mean_size": 2.9, "mean_absolute_difference_in_changes_between_members_as_percent_of_their_mean_size": 14.8}, "DD-PBE0 against r²SCAN": {"on_each_member's_sign": {"agree": 4, "disagree": 0}, "on_each_pair's_order": {"agree": 2, "disagree": 0, "too_close_to_tell": 4}, "mean_difference": 0.735, "mean_absolute_difference_as_percent_of_the_mean_size": 13.2, "mean_absolute_difference_in_changes_between_members_as_percent_of_their_mean_size": 92.2}, "HISS against r²SCAN": {"on_each_member's_sign": {"agree": 4, "disagree": 0}, "on_each_pair's_order": {"agree": 3, "disagree": 0, "too_close_to_tell": 3}, "mean_difference": 0.795, "mean_absolute_difference_as_percent_of_the_mean_size": 14.3, "mean_absolute_difference_in_changes_between_members_as_percent_of_their_mean_size": 24.3}, "HSE06, relaxed against r²SCAN": {"on_each_member's_sign": {"agree": 4, "disagree": 0}, "on_each_pair's_order": {"agree": 3, "disagree": 0, "too_close_to_tell": 3}, "mean_difference": 0.185, "mean_absolute_difference_as_percent_of_the_mean_size": 3.3, "mean_absolute_difference_in_changes_between_members_as_percent_of_their_mean_size": 19.1}}}, {"quantity": "the mean over sites of the formation energy at charge 0, in eV", "methods_and_checks": ["Plane-wave PAW DFT in our DFT code, in periodic amorphous cells of about 72 metal atoms that a learned potential quenched and r²SCAN relaxed. r²SCAN found the structures, and the hybrids are single points there. DD-PBE0 has 1/ε∞ of exact exchange, and HISS is a double range-separated hybrid. Each site is an O that was chosen at random, apart from its cell's others. \"HSE06, relaxed\" is no single point, but has each structure converged again in HSE06. At each charge DFT relaxed starting structures about the site. Where a first round of those gave a form of the wanted sort, with an even number of electrons, a learned potential proposed more. The lowest form of that sort was taken, which needn't be the lowest in the cell. Where hops were searched, it then settled, step by step, into any lower minimum that it reaches with its charge kept, either over less than 0.2 eV or, if that minimum is no hop away, by a way no higher than its lowest hop. The film wasn't annealed about it. At −1 it's the ion N³⁻ at the chosen O's site, or within 2.5 Å of it. At 0 that N has one hole, and at +1 it's bonded to a neighbouring O, wherever the two then lie. A lone N with two holes, or one that is bonded to several O, wasn't searched. A single hole counts as trapped if two atoms have at least 0.45 of its spin in r²SCAN, by Hirshfeld's moments. r²SCAN tends to spread a hole, and to distort the film too little about it. It may find none where a hybrid would, and the hybrids' single points may bind one too weakly. That, or a missed form, would make the correlation energy U too low. A formation energy has the Fermi level at the same method's conduction edge, counts N from ½N₂ and O from ½O₂ at rest, and has Kumagai and Oba's correction for a charge's images. A level (q/q′) is the Fermi level at which those charges' lowest forms tie. Unless they say otherwise, levels are counted from the same method's conduction edge in the perfect cell, with its atoms at rest, so a positive one is in the band. The valence edge is that cell's highest filled level, and a level under it means that the holes would rather be in the band. Two charges' forms may lie at different places, and what is calculated from both then includes the energy of that move. A site that has no such form, as one that traps nothing, has no value. Two sites that lead to one form count once. The methods share their sites, so they can agree on a difference that is only the sites' scatter. At 30 sites of ten such defects in three compositions, r²SCAN's search was repeated with up to twice the starts and other random shakes. Of their 55 forms, 51 kept their energy within 0.05 eV. The other four differed by 0.3 to 0.5 eV (20 to 35% of r²SCAN's mean gap), two each way, so a search can miss a lower form. In cells four times as large, relaxed again in r²SCAN at the lower cutoff and with no new search, 55 formation energies moved by 0.13 eV, and 39 levels by 0.12 (root mean squares; both about 9% of that gap). Those of charged added O, of two holes and of two trapped electrons moved by up to 0.5. At the same structures, 16 r²SCAN levels differed in VASP by 0.04 eV, and 47 formation energies by 0.08 (root mean squares; 3 and 6% of that gap). From each method's conduction edge, 27 two-electron levels of added O, and of N, F or Cl in an O's place, lay on average 0.60 eV higher in r²SCAN than in the RPA with G₀W₀'s edge, and 0.42 higher in HSE06 (20 and 14% of G₀W₀'s gap). DD-PBE0's and HISS's differed from the RPA's by 2 and 4% of it (root mean squares). No energy or level of this defect in an amorphous film was compared with a measurement, so those and their trends with composition are unchecked. In crystals, the enthalpies of making Zn₃N₂, GaN and InN from their metals' oxides and N₂, with O₂ given off, were compared with measured ones, at 298 K and with r²SCAN's harmonic modes. HSE06's were 8% too low (0.39 eV for each N; a root mean square), which misses our bar of 0.2 eV, DD-PBE0's 8%, r²SCAN's 6% and HISS's 3%. HSE06's changes between metals were off by 22% of the measured changes, within our bar of 50%. In crystalline ZnO, the (0/−1) level's depth under the conduction edge was compared with a measured optical threshold. HSE06's was 45% too shallow (0.95 eV), which misses our bar of 0.3 eV, r²SCAN's 72%, DD-PBE0's 30% and HISS's 27%, though a threshold can overstate a level's depth. There HSE06 puts most of the neutral form's hole on N, as is observed. The level's change between oxides is unchecked. HSE06's gap of amorphous InGaZnO₄ is 21% under measured ones, and DD-PBE0's and HISS's are 8 to 9% over."], "members": [{"member": "5.84 g/cm³, cooled at 10 K/ps", "note": "Over 32 of 32 sites, with a standard error of about 0.04.", "r²SCAN": 4.62, "HSE06": 4.71, "DD-PBE0": 4.72, "HISS": 4.79, "HSE06, relaxed": 4.71}, {"member": "5.53 g/cm³, cooled at 10 K/ps", "note": "Over 15 of 16 sites, with a standard error of about 0.05.", "r²SCAN": 4.57, "HSE06": 4.68, "DD-PBE0": 4.69, "HISS": 4.78, "HSE06, relaxed": 4.67}, {"member": "5.24 g/cm³, cooled at 10 K/ps", "note": "Over 16 of 16 sites, with a standard error of about 0.04.", "r²SCAN": 4.49, "HSE06": 4.6, "DD-PBE0": 4.61, "HISS": 4.68, "HSE06, relaxed": 4.59}, {"member": "4.75 g/cm³, cooled at 10 K/ps", "note": "Over 16 of 16 sites, with a standard error of about 0.05.", "r²SCAN": 4.54, "HSE06": 4.62, "DD-PBE0": 4.64, "HISS": 4.71, "HSE06, relaxed": 4.61}], "agreement": {"margin": 0.08, "all methods": {"on_each_member's_sign": {"agree": 4, "disagree": 0}, "on_each_pair's_order": {"agree": 1, "disagree": 0, "too_close_to_tell": 5}}, "HSE06 against r²SCAN": {"on_each_member's_sign": {"agree": 4, "disagree": 0}, "on_each_pair's_order": {"agree": 1, "disagree": 0, "too_close_to_tell": 5}, "mean_difference": 0.0975, "mean_absolute_difference_as_percent_of_the_mean_size": 2.1, "mean_absolute_difference_in_changes_between_members_as_percent_of_their_mean_size": null}, "DD-PBE0 against r²SCAN": {"on_each_member's_sign": {"agree": 4, "disagree": 0}, "on_each_pair's_order": {"agree": 1, "disagree": 0, "too_close_to_tell": 5}, "mean_difference": 0.11, "mean_absolute_difference_as_percent_of_the_mean_size": 2.4, "mean_absolute_difference_in_changes_between_members_as_percent_of_their_mean_size": null}, "HISS against r²SCAN": {"on_each_member's_sign": {"agree": 4, "disagree": 0}, "on_each_pair's_order": {"agree": 1, "disagree": 0, "too_close_to_tell": 5}, "mean_difference": 0.185, "mean_absolute_difference_as_percent_of_the_mean_size": 4.1, "mean_absolute_difference_in_changes_between_members_as_percent_of_their_mean_size": null}, "HSE06, relaxed against r²SCAN": {"on_each_member's_sign": {"agree": 4, "disagree": 0}, "on_each_pair's_order": {"agree": 1, "disagree": 0, "too_close_to_tell": 5}, "mean_difference": 0.09, "mean_absolute_difference_as_percent_of_the_mean_size": 2.0, "mean_absolute_difference_in_changes_between_members_as_percent_of_their_mean_size": null}}}, {"quantity": "the mean over sites of the formation energy at charge −1, in eV", "methods_and_checks": ["Plane-wave PAW DFT in our DFT code, in periodic amorphous cells of about 72 metal atoms that a learned potential quenched and r²SCAN relaxed. r²SCAN found the structures, and the hybrids are single points there. DD-PBE0 has 1/ε∞ of exact exchange, and HISS is a double range-separated hybrid. Each site is an O that was chosen at random, apart from its cell's others. \"HSE06, relaxed\" is no single point, but has each structure converged again in HSE06. At each charge DFT relaxed starting structures about the site. Where a first round of those gave a form of the wanted sort, with an even number of electrons, a learned potential proposed more. The lowest form of that sort was taken, which needn't be the lowest in the cell. Where hops were searched, it then settled, step by step, into any lower minimum that it reaches with its charge kept, either over less than 0.2 eV or, if that minimum is no hop away, by a way no higher than its lowest hop. The film wasn't annealed about it. At −1 it's the ion N³⁻ at the chosen O's site, or within 2.5 Å of it. At 0 that N has one hole, and at +1 it's bonded to a neighbouring O, wherever the two then lie. A lone N with two holes, or one that is bonded to several O, wasn't searched. A single hole counts as trapped if two atoms have at least 0.45 of its spin in r²SCAN, by Hirshfeld's moments. r²SCAN tends to spread a hole, and to distort the film too little about it. It may find none where a hybrid would, and the hybrids' single points may bind one too weakly. That, or a missed form, would make the correlation energy U too low. A formation energy has the Fermi level at the same method's conduction edge, counts N from ½N₂ and O from ½O₂ at rest, and has Kumagai and Oba's correction for a charge's images. A level (q/q′) is the Fermi level at which those charges' lowest forms tie. Unless they say otherwise, levels are counted from the same method's conduction edge in the perfect cell, with its atoms at rest, so a positive one is in the band. The valence edge is that cell's highest filled level, and a level under it means that the holes would rather be in the band. Two charges' forms may lie at different places, and what is calculated from both then includes the energy of that move. A site that has no such form, as one that traps nothing, has no value. Two sites that lead to one form count once. The methods share their sites, so they can agree on a difference that is only the sites' scatter. At 30 sites of ten such defects in three compositions, r²SCAN's search was repeated with up to twice the starts and other random shakes. Of their 55 forms, 51 kept their energy within 0.05 eV. The other four differed by 0.3 to 0.5 eV (20 to 35% of r²SCAN's mean gap), two each way, so a search can miss a lower form. In cells four times as large, relaxed again in r²SCAN at the lower cutoff and with no new search, 55 formation energies moved by 0.13 eV, and 39 levels by 0.12 (root mean squares; both about 9% of that gap). Those of charged added O, of two holes and of two trapped electrons moved by up to 0.5. At the same structures, 16 r²SCAN levels differed in VASP by 0.04 eV, and 47 formation energies by 0.08 (root mean squares; 3 and 6% of that gap). From each method's conduction edge, 27 two-electron levels of added O, and of N, F or Cl in an O's place, lay on average 0.60 eV higher in r²SCAN than in the RPA with G₀W₀'s edge, and 0.42 higher in HSE06 (20 and 14% of G₀W₀'s gap). DD-PBE0's and HISS's differed from the RPA's by 2 and 4% of it (root mean squares). No energy or level of this defect in an amorphous film was compared with a measurement, so those and their trends with composition are unchecked. In crystals, the enthalpies of making Zn₃N₂, GaN and InN from their metals' oxides and N₂, with O₂ given off, were compared with measured ones, at 298 K and with r²SCAN's harmonic modes. HSE06's were 8% too low (0.39 eV for each N; a root mean square), which misses our bar of 0.2 eV, DD-PBE0's 8%, r²SCAN's 6% and HISS's 3%. HSE06's changes between metals were off by 22% of the measured changes, within our bar of 50%. In crystalline ZnO, the (0/−1) level's depth under the conduction edge was compared with a measured optical threshold. HSE06's was 45% too shallow (0.95 eV), which misses our bar of 0.3 eV, r²SCAN's 72%, DD-PBE0's 30% and HISS's 27%, though a threshold can overstate a level's depth. There HSE06 puts most of the neutral form's hole on N, as is observed. The level's change between oxides is unchecked. HSE06's gap of amorphous InGaZnO₄ is 21% under measured ones, and DD-PBE0's and HISS's are 8 to 9% over."], "members": [{"member": "5.84 g/cm³, cooled at 10 K/ps", "note": "Over 32 of 32 sites, with a standard error of about 0.04.", "r²SCAN": 4.11, "HSE06": 3.87, "DD-PBE0": 3.49, "HISS": 3.67, "HSE06, relaxed": 3.83}, {"member": "5.53 g/cm³, cooled at 10 K/ps", "note": "Over 15 of 16 sites, with a standard error of about 0.05.", "r²SCAN": 3.99, "HSE06": 3.77, "DD-PBE0": 3.36, "HISS": 3.64, "HSE06, relaxed": 3.73}, {"member": "5.24 g/cm³, cooled at 10 K/ps", "note": "Over 16 of 16 sites, with a standard error of about 0.09.", "r²SCAN": 3.99, "HSE06": 3.77, "DD-PBE0": 3.31, "HISS": 3.64, "HSE06, relaxed": 3.73}, {"member": "4.75 g/cm³, cooled at 10 K/ps", "note": "Over 16 of 16 sites, with a standard error of about 0.08.", "r²SCAN": 4.09, "HSE06": 3.89, "DD-PBE0": 3.36, "HISS": 3.81, "HSE06, relaxed": 3.85}], "agreement": {"margin": 0.12, "all methods": {"on_each_member's_sign": {"agree": 4, "disagree": 0}, "on_each_pair's_order": {"agree": 0, "disagree": 1, "too_close_to_tell": 5}}, "HSE06 against r²SCAN": {"on_each_member's_sign": {"agree": 4, "disagree": 0}, "on_each_pair's_order": {"agree": 0, "disagree": 0, "too_close_to_tell": 6}, "mean_difference": -0.22, "mean_absolute_difference_as_percent_of_the_mean_size": 5.4, "mean_absolute_difference_in_changes_between_members_as_percent_of_their_mean_size": null}, "DD-PBE0 against r²SCAN": {"on_each_member's_sign": {"agree": 4, "disagree": 0}, "on_each_pair's_order": {"agree": 0, "disagree": 0, "too_close_to_tell": 6}, "mean_difference": -0.665, "mean_absolute_difference_as_percent_of_the_mean_size": 16.4, "mean_absolute_difference_in_changes_between_members_as_percent_of_their_mean_size": null}, "HISS against r²SCAN": {"on_each_member's_sign": {"agree": 4, "disagree": 0}, "on_each_pair's_order": {"agree": 0, "disagree": 0, "too_close_to_tell": 6}, "mean_difference": -0.355, "mean_absolute_difference_as_percent_of_the_mean_size": 8.8, "mean_absolute_difference_in_changes_between_members_as_percent_of_their_mean_size": null}, "HSE06, relaxed against r²SCAN": {"on_each_member's_sign": {"agree": 4, "disagree": 0}, "on_each_pair's_order": {"agree": 0, "disagree": 0, "too_close_to_tell": 6}, "mean_difference": -0.26, "mean_absolute_difference_as_percent_of_the_mean_size": 6.4, "mean_absolute_difference_in_changes_between_members_as_percent_of_their_mean_size": null}}}, {"quantity": "the mean over sites of the energy of filling the same site's vacancy from ½N₂, from charge 0 to −1, with electrons at the conduction edge, in eV", "methods_and_checks": ["Plane-wave PAW DFT in our DFT code, in periodic amorphous cells of about 72 metal atoms that a learned potential quenched and r²SCAN relaxed. r²SCAN found the structures, and the hybrids are single points there. DD-PBE0 has 1/ε∞ of exact exchange, and HISS is a double range-separated hybrid. Each site is an O that was chosen at random, apart from its cell's others. \"HSE06, relaxed\" is no single point, but has each structure converged again in HSE06. At each charge DFT relaxed starting structures about the site. Where a first round of those gave a form of the wanted sort, with an even number of electrons, a learned potential proposed more. The lowest form of that sort was taken, which needn't be the lowest in the cell. Where hops were searched, it then settled, step by step, into any lower minimum that it reaches with its charge kept, either over less than 0.2 eV or, if that minimum is no hop away, by a way no higher than its lowest hop. The film wasn't annealed about it. At −1 it's the ion N³⁻ at the chosen O's site, or within 2.5 Å of it. At 0 that N has one hole, and at +1 it's bonded to a neighbouring O, wherever the two then lie. A lone N with two holes, or one that is bonded to several O, wasn't searched. A single hole counts as trapped if two atoms have at least 0.45 of its spin in r²SCAN, by Hirshfeld's moments. r²SCAN tends to spread a hole, and to distort the film too little about it. It may find none where a hybrid would, and the hybrids' single points may bind one too weakly. That, or a missed form, would make the correlation energy U too low. A formation energy has the Fermi level at the same method's conduction edge, counts N from ½N₂ and O from ½O₂ at rest, and has Kumagai and Oba's correction for a charge's images. A level (q/q′) is the Fermi level at which those charges' lowest forms tie. Unless they say otherwise, levels are counted from the same method's conduction edge in the perfect cell, with its atoms at rest, so a positive one is in the band. The valence edge is that cell's highest filled level, and a level under it means that the holes would rather be in the band. Two charges' forms may lie at different places, and what is calculated from both then includes the energy of that move. A site that has no such form, as one that traps nothing, has no value. Two sites that lead to one form count once. The methods share their sites, so they can agree on a difference that is only the sites' scatter. At 30 sites of ten such defects in three compositions, r²SCAN's search was repeated with up to twice the starts and other random shakes. Of their 55 forms, 51 kept their energy within 0.05 eV. The other four differed by 0.3 to 0.5 eV (20 to 35% of r²SCAN's mean gap), two each way, so a search can miss a lower form. In cells four times as large, relaxed again in r²SCAN at the lower cutoff and with no new search, 55 formation energies moved by 0.13 eV, and 39 levels by 0.12 (root mean squares; both about 9% of that gap). Those of charged added O, of two holes and of two trapped electrons moved by up to 0.5. At the same structures, 16 r²SCAN levels differed in VASP by 0.04 eV, and 47 formation energies by 0.08 (root mean squares; 3 and 6% of that gap). From each method's conduction edge, 27 two-electron levels of added O, and of N, F or Cl in an O's place, lay on average 0.60 eV higher in r²SCAN than in the RPA with G₀W₀'s edge, and 0.42 higher in HSE06 (20 and 14% of G₀W₀'s gap). DD-PBE0's and HISS's differed from the RPA's by 2 and 4% of it (root mean squares). No energy or level of this defect in an amorphous film was compared with a measurement, so those and their trends with composition are unchecked. In crystals, the enthalpies of making Zn₃N₂, GaN and InN from their metals' oxides and N₂, with O₂ given off, were compared with measured ones, at 298 K and with r²SCAN's harmonic modes. HSE06's were 8% too low (0.39 eV for each N; a root mean square), which misses our bar of 0.2 eV, DD-PBE0's 8%, r²SCAN's 6% and HISS's 3%. HSE06's changes between metals were off by 22% of the measured changes, within our bar of 50%. In crystalline ZnO, the (0/−1) level's depth under the conduction edge was compared with a measured optical threshold. HSE06's was 45% too shallow (0.95 eV), which misses our bar of 0.3 eV, r²SCAN's 72%, DD-PBE0's 30% and HISS's 27%, though a threshold can overstate a level's depth. There HSE06 puts most of the neutral form's hole on N, as is observed. The level's change between oxides is unchecked. HSE06's gap of amorphous InGaZnO₄ is 21% under measured ones, and DD-PBE0's and HISS's are 8 to 9% over."], "members": [{"member": "5.84 g/cm³, cooled at 10 K/ps", "note": "Over 30 of 32 sites, with a standard error of about 0.08.", "r²SCAN": 0.33, "HSE06": 0.27, "DD-PBE0": -0.17, "HISS": -0.36, "HSE06, relaxed": 0.24}, {"member": "5.53 g/cm³, cooled at 10 K/ps", "note": "Over 12 of 16 sites, with a standard error of about 0.19. Those that have it needn't be typical.", "r²SCAN": 0.54, "HSE06": 0.54, "DD-PBE0": 0.04, "HISS": 0.01, "HSE06, relaxed": 0.51}, {"member": "5.24 g/cm³, cooled at 10 K/ps", "note": "Over 15 of 16 sites, with a standard error of about 0.14.", "r²SCAN": 0.34, "HSE06": 0.25, "DD-PBE0": -0.34, "HISS": -0.34, "HSE06, relaxed": 0.21}, {"member": "4.75 g/cm³, cooled at 10 K/ps", "note": "Over 13 of 16 sites, with a standard error of about 0.17.", "r²SCAN": 0.52, "HSE06": 0.47, "DD-PBE0": -0.21, "HISS": -0.01, "HSE06, relaxed": 0.44}], "agreement": {"margin": 0.26, "all methods": {"on_each_member's_sign": {"agree": 0, "disagree": 2, "too_close_to_tell": 2}, "on_each_pair's_order": {"agree": 0, "disagree": 0, "too_close_to_tell": 6}}, "HSE06 against r²SCAN": {"on_each_member's_sign": {"agree": 3, "disagree": 0, "too_close_to_tell": 1}, "on_each_pair's_order": {"agree": 0, "disagree": 0, "too_close_to_tell": 6}, "mean_difference": -0.05, "mean_absolute_difference_as_percent_of_the_mean_size": 11.6, "mean_absolute_difference_in_changes_between_members_as_percent_of_their_mean_size": null}, "DD-PBE0 against r²SCAN": {"on_each_member's_sign": {"agree": 0, "disagree": 1, "too_close_to_tell": 3}, "on_each_pair's_order": {"agree": 0, "disagree": 0, "too_close_to_tell": 6}, "mean_difference": -0.603, "mean_absolute_difference_as_percent_of_the_mean_size": 139.3, "mean_absolute_difference_in_changes_between_members_as_percent_of_their_mean_size": null}, "HISS against r²SCAN": {"on_each_member's_sign": {"agree": 0, "disagree": 2, "too_close_to_tell": 2}, "on_each_pair's_order": {"agree": 0, "disagree": 0, "too_close_to_tell": 6}, "mean_difference": -0.608, "mean_absolute_difference_as_percent_of_the_mean_size": 140.5, "mean_absolute_difference_in_changes_between_members_as_percent_of_their_mean_size": null}, "HSE06, relaxed against r²SCAN": {"on_each_member's_sign": {"agree": 2, "disagree": 0, "too_close_to_tell": 2}, "on_each_pair's_order": {"agree": 0, "disagree": 0, "too_close_to_tell": 6}, "mean_difference": -0.0825, "mean_absolute_difference_as_percent_of_the_mean_size": 19.1, "mean_absolute_difference_in_changes_between_members_as_percent_of_their_mean_size": null}}}, {"quantity": "the mean over sites of the energy of filling the same site's vacancy from ½N₂, from charge +2 to −1, with electrons at the conduction edge, in eV", "methods_and_checks": ["Plane-wave PAW DFT in our DFT code, in periodic amorphous cells of about 72 metal atoms that a learned potential quenched and r²SCAN relaxed. r²SCAN found the structures, and the hybrids are single points there. DD-PBE0 has 1/ε∞ of exact exchange, and HISS is a double range-separated hybrid. Each site is an O that was chosen at random, apart from its cell's others. \"HSE06, relaxed\" is no single point, but has each structure converged again in HSE06. At each charge DFT relaxed starting structures about the site. Where a first round of those gave a form of the wanted sort, with an even number of electrons, a learned potential proposed more. The lowest form of that sort was taken, which needn't be the lowest in the cell. Where hops were searched, it then settled, step by step, into any lower minimum that it reaches with its charge kept, either over less than 0.2 eV or, if that minimum is no hop away, by a way no higher than its lowest hop. The film wasn't annealed about it. At −1 it's the ion N³⁻ at the chosen O's site, or within 2.5 Å of it. At 0 that N has one hole, and at +1 it's bonded to a neighbouring O, wherever the two then lie. A lone N with two holes, or one that is bonded to several O, wasn't searched. A single hole counts as trapped if two atoms have at least 0.45 of its spin in r²SCAN, by Hirshfeld's moments. r²SCAN tends to spread a hole, and to distort the film too little about it. It may find none where a hybrid would, and the hybrids' single points may bind one too weakly. That, or a missed form, would make the correlation energy U too low. A formation energy has the Fermi level at the same method's conduction edge, counts N from ½N₂ and O from ½O₂ at rest, and has Kumagai and Oba's correction for a charge's images. A level (q/q′) is the Fermi level at which those charges' lowest forms tie. Unless they say otherwise, levels are counted from the same method's conduction edge in the perfect cell, with its atoms at rest, so a positive one is in the band. The valence edge is that cell's highest filled level, and a level under it means that the holes would rather be in the band. Two charges' forms may lie at different places, and what is calculated from both then includes the energy of that move. A site that has no such form, as one that traps nothing, has no value. Two sites that lead to one form count once. The methods share their sites, so they can agree on a difference that is only the sites' scatter. At 30 sites of ten such defects in three compositions, r²SCAN's search was repeated with up to twice the starts and other random shakes. Of their 55 forms, 51 kept their energy within 0.05 eV. The other four differed by 0.3 to 0.5 eV (20 to 35% of r²SCAN's mean gap), two each way, so a search can miss a lower form. In cells four times as large, relaxed again in r²SCAN at the lower cutoff and with no new search, 55 formation energies moved by 0.13 eV, and 39 levels by 0.12 (root mean squares; both about 9% of that gap). Those of charged added O, of two holes and of two trapped electrons moved by up to 0.5. At the same structures, 16 r²SCAN levels differed in VASP by 0.04 eV, and 47 formation energies by 0.08 (root mean squares; 3 and 6% of that gap). From each method's conduction edge, 27 two-electron levels of added O, and of N, F or Cl in an O's place, lay on average 0.60 eV higher in r²SCAN than in the RPA with G₀W₀'s edge, and 0.42 higher in HSE06 (20 and 14% of G₀W₀'s gap). DD-PBE0's and HISS's differed from the RPA's by 2 and 4% of it (root mean squares). No energy or level of this defect in an amorphous film was compared with a measurement, so those and their trends with composition are unchecked. In crystals, the enthalpies of making Zn₃N₂, GaN and InN from their metals' oxides and N₂, with O₂ given off, were compared with measured ones, at 298 K and with r²SCAN's harmonic modes. HSE06's were 8% too low (0.39 eV for each N; a root mean square), which misses our bar of 0.2 eV, DD-PBE0's 8%, r²SCAN's 6% and HISS's 3%. HSE06's changes between metals were off by 22% of the measured changes, within our bar of 50%. In crystalline ZnO, the (0/−1) level's depth under the conduction edge was compared with a measured optical threshold. HSE06's was 45% too shallow (0.95 eV), which misses our bar of 0.3 eV, r²SCAN's 72%, DD-PBE0's 30% and HISS's 27%, though a threshold can overstate a level's depth. There HSE06 puts most of the neutral form's hole on N, as is observed. The level's change between oxides is unchecked. HSE06's gap of amorphous InGaZnO₄ is 21% under measured ones, and DD-PBE0's and HISS's are 8 to 9% over."], "members": [{"member": "5.84 g/cm³, cooled at 10 K/ps", "note": "Over 29 of 32 sites, with a standard error of about 0.12.", "r²SCAN": 0.64, "HSE06": 0.17, "DD-PBE0": -1.06, "HISS": -1.1, "HSE06, relaxed": 0.07}, {"member": "5.53 g/cm³, cooled at 10 K/ps", "note": "Over 12 of 16 sites, with a standard error of about 0.25. Those that have it needn't be typical.", "r²SCAN": 0.64, "HSE06": 0.18, "DD-PBE0": -1.23, "HISS": -0.97, "HSE06, relaxed": 0.08}, {"member": "5.24 g/cm³, cooled at 10 K/ps", "note": "Over 14 of 16 sites, with a standard error of about 0.15.", "r²SCAN": 0.32, "HSE06": -0.19, "DD-PBE0": -1.77, "HISS": -1.37, "HSE06, relaxed": -0.31}, {"member": "4.75 g/cm³, cooled at 10 K/ps", "note": "Over 11 of 16 sites, with a standard error of about 0.19. Those that have it needn't be typical.", "r²SCAN": 0.02, "HSE06": -0.44, "DD-PBE0": -2.33, "HISS": -1.51, "HSE06, relaxed": -0.53}], "agreement": {"margin": 0.35, "all methods": {"on_each_member's_sign": {"agree": 0, "disagree": 2, "too_close_to_tell": 2}, "on_each_pair's_order": {"agree": 2, "disagree": 0, "too_close_to_tell": 4}}, "HSE06 against r²SCAN": {"on_each_member's_sign": {"agree": 0, "disagree": 0, "too_close_to_tell": 4}, "on_each_pair's_order": {"agree": 2, "disagree": 0, "too_close_to_tell": 4}, "mean_difference": -0.475, "mean_absolute_difference_as_percent_of_the_mean_size": 117.3, "mean_absolute_difference_in_changes_between_members_as_percent_of_their_mean_size": 7.3}, "DD-PBE0 against r²SCAN": {"on_each_member's_sign": {"agree": 0, "disagree": 2, "too_close_to_tell": 2}, "on_each_pair's_order": {"agree": 2, "disagree": 0, "too_close_to_tell": 4}, "mean_difference": -2.0, "mean_absolute_difference_as_percent_of_the_mean_size": 494.4, "mean_absolute_difference_in_changes_between_members_as_percent_of_their_mean_size": 99.5}, "HISS against r²SCAN": {"on_each_member's_sign": {"agree": 0, "disagree": 2, "too_close_to_tell": 2}, "on_each_pair's_order": {"agree": 2, "disagree": 0, "too_close_to_tell": 4}, "mean_difference": -1.64, "mean_absolute_difference_as_percent_of_the_mean_size": 405.6, "mean_absolute_difference_in_changes_between_members_as_percent_of_their_mean_size": 32.6}, "HSE06, relaxed against r²SCAN": {"on_each_member's_sign": {"agree": 0, "disagree": 0, "too_close_to_tell": 4}, "on_each_pair's_order": {"agree": 2, "disagree": 0, "too_close_to_tell": 4}, "mean_difference": -0.578, "mean_absolute_difference_as_percent_of_the_mean_size": 142.6, "mean_absolute_difference_in_changes_between_members_as_percent_of_their_mean_size": 11.5}}}]}